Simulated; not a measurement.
{"formula": "Mg4InSn5", "space_group": "P4/mmm", "property": "Bader charges", "method": {"name": "r²SCAN, with Bader's analysis of the density", "program": "our DFT code", "known_error": "In our tests on over 100 crystals, our DFT code's and VASP's mean charges of an element differed by 0.01 e in the median, and by about 0.3 e at most, in perchlorates, where our DFT code's match a calculation with all the electrons."}, "notes": ["Sites are numbered by element in the order of the structure's list, and are given only where an element's atoms differ by 0.05 e or more.", "A Bader charge is not an oxidation state: in a salt it's usually smaller, and in an alloy it also counts how the atoms share the space.", "Our own script averages the atoms' charges, and gives any maximum of the density on a bond between two like atoms of a non-metal or metalloid to those atoms.", "Electrons between the atoms, as in an electride, count as an atom's unless the density has a maximum there.", "The values leave out spin–orbit coupling.", "The remaining notes are on the crystal's structure and ground state.", "r²SCAN puts grey tin, the reference for Sn, about 0.1 eV per atom too far below white tin, the metal (against the real difference in Mehl et al., arXiv:2010.07168). So a metal's formation energy can be about 0.1 eV too high for each Sn atom, as our fit to measured intermetallics also finds, with a wide scatter. That changes its energy above the hull only where elemental Sn is a competing phase."], "structure": {"cell": {"a": 3.289, "c": 22.469}, "sites": [["Mg", "2g", 0, 0, 0.2113], ["Mg", "2g", 0, 0, 0.4041], ["In", "1a", 0, 0, 0], ["Sn", "1d", 0.5, 0.5, 0.5], ["Sn", "2h", 0.5, 0.5, 0.1158], ["Sn", "2h", 0.5, 0.5, 0.3077]], "relaxed_in": "r²SCAN", "starting_structure": "a calculated one from the Alexandria database"}, "values": {"mean_charges_e": {"Mg": 1.46, "In": 0.17, "Sn": -1.2}, "charges_of_unlike_sites_e": {"Sn1": -1.47, "Sn2": -0.83, "Sn3": -1.44}, "mean_basin_volumes_Å3": {"Mg": 8.0, "In": 26.3, "Sn": 37.0}}, "ground_state": {"method": "r²SCAN", "program": "our DFT code", "energy_above_hull_meV_per_atom": 119, "magnetic_order": "none"}, "run_times": {"this_property": ["Our DFT code, r²SCAN single point with Bader charges (10 atoms, 484 k-points): 25 s on 4 vCPUs (AMD EPYC)."]}}